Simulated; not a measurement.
{"formula": "V3Al", "space_group": "Pm-3n", "property": "altermagnetism and spin splitting", "method": {"name": "r²SCAN", "program": "dft", "known_error": "Its classing of a given order agreed with a second analysis for all 137 antiferromagnets in our tests, so it is as sure as the calculated order and structure."}, "notes": ["The remaining notes are on the crystal's structure and ground state.", "A real form can lie above another if it is made at high pressure or temperature. DFT can also misrank two forms, as r²SCAN puts rutile above anatase, and hcp Co above bcc.", "r²SCAN can give a metal moments that are too large, or that the real one lacks, and can choose the wrong order."], "caution": "The crystal's structure or ground state is in some doubt; see the notes after the results.", "values": {"is_altermagnet": false, "largest_spin_moment_within_a_sphere_μB": 1.17}, "structure": {"cell": {"a": 4.843}, "sites": [["V", "6c", 0.25, 0, 0.5], ["Al", "2a", 0, 0, 0]], "relaxed_in": "r²SCAN", "starting_structure": "a calculated one from the Materials Project"}, "ground_state": {"method": "r²SCAN", "program": "dft", "energy_above_hull_meV_per_atom": 96, "magnetic_order": "antiferromagnetic"}, "notes_on_the_results": {"notes": ["In the calculated order, spins are opposed in all of the V–V pairs at 2.42 Å and in half at 2.97 Å. The real crystal's pattern can be another.", "It isn't an altermagnet, since an inversion takes one spin's atoms to the other's, which makes the two spins' bands the same at every k-point. None of the orders that were searched is one.", "The remaining notes are on the crystal's structure and ground state.", "The crystal lies 96 meV per atom above another structure of this formula, one from our own calculations in space group Fm-3m.", "In its magnetic order, a distortion strains the crystal by up to 0.9% and shifts atoms by up to 0.06 Å, which is averaged out in the structure that is given."]}}